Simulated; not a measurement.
{"formula": "Cs4(HSeO4)(HSO4)3", "space_group": "P1", "property": "Bader charges", "method": {"name": "r²SCAN, with Bader's analysis of the density", "program": "our DFT code", "known_error": "In our tests on over 100 crystals, our DFT code's and VASP's mean charges of an element differed by 0.01 e in the median, and by about 0.3 e at most, in perchlorates, where our DFT code's match a calculation with all the electrons."}, "notes": ["Sites are numbered by element in the order of the structure's list, and are given only where an element's atoms differ by 0.05 e or more.", "A Bader charge is not an oxidation state: in a salt it's usually smaller, and in an alloy it also counts how the atoms share the space.", "Our own script averages the atoms' charges, and gives any maximum of the density on a bond between two like atoms of a non-metal or metalloid to those atoms.", "The remaining notes are on the crystal's structure and ground state.", "The gap in r²SCAN is typically 20 to 30% too narrow, by our tests."], "values": {"mean_charges_e": {"Cs": 0.93, "H": 0.66, "Se": 2.94, "S": 4.03, "O": -1.34}, "charges_of_unlike_sites_e": {"O1": -1.43, "O2": -1.43, "O3": -1.33, "O4": -1.42, "O5": -1.43, "O6": -1.16, "O7": -1.43, "O8": -1.11, "O9": -1.43, "O10": -1.33, "O11": -1.11, "O12": -1.13, "O13": -1.43, "O14": -1.34, "O15": -1.43, "O16": -1.43}, "mean_basin_volumes_Å3": {"Cs": 36.2, "H": 1.4, "Se": 8.9, "S": 3.8, "O": 18.3}}, "structure": {"cell": {"a": 7.76, "b": 7.838, "c": 8.261, "alpha": 89.86, "beta": 89.66, "gamma": 69.37}, "sites": [["Cs", "1a", 0, 0, 0], ["Cs", "1a", 0.0777, 0.4301, 0.4891], ["Cs", "1a", 0.4916, 1.0038, 0.7525], ["Cs", "1a", 0.5804, 0.4259, 0.2508], ["H", "1a", 0.2397, 0.8458, 0.3363], ["H", "1a", 0.3235, 0.5958, 0.931], ["H", "1a", 0.7386, 0.8449, 0.4204], ["H", "1a", 0.8412, 0.5948, 0.8315], ["Se", "1a", 0.5641, 0.4662, 0.756], ["S", "1a", 0.0051, 0.9697, 0.4954], ["S", "1a", 0.0669, 0.4643, 0.9951], ["S", "1a", 0.5092, 0.9636, 0.2577], ["O", "1a", 0.0956, 0.0252, 0.6279], ["O", "1a", 0.1479, 0.3252, 0.8731], ["O", "1a", 0.1543, 0.8042, 0.4047], ["O", "1a", 0.1978, 0.5441, 0.0606], ["O", "1a", 0.3779, 0.8788, 0.2033], ["O", "1a", 0.4012, 0.6452, 0.8595], ["O", "1a", 0.4304, 0.1094, 0.3746], ["O", "1a", 0.4641, 0.4079, 0.6057], ["O", "1a", 0.6029, 0.0144, 0.1237], ["O", "1a", 0.6561, 0.8005, 0.3525], ["O", "1a", 0.6496, 0.3038, 0.8864], ["O", "1a", 0.7089, 0.5638, 0.6965], ["O", "1a", 0.8731, 0.8861, 0.5521], ["O", "1a", 0.9239, 0.6335, 0.9051], ["O", "1a", 0.9287, 0.1121, 0.3752], ["O", "1a", 0.9698, 0.4067, 0.1224]], "relaxed_in": "r²SCAN", "starting_structure": "a calculated one from the Materials Project"}, "ground_state": {"method": "r²SCAN", "program": "our DFT code", "energy_above_hull_meV_per_atom": 1, "magnetic_order": "none"}, "run_times": {"this_property": ["Our DFT code, r²SCAN single point with Bader charges (28 atoms, 90 k-points): 40 s on 16 vCPUs (Intel Xeon)."]}}